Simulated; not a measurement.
{"formula": "La2MgSnO6", "space_group": "R-3", "property": "Bader charges", "method": {"name": "r²SCAN, with Bader's analysis of the density", "program": "our DFT code", "known_error": "In our tests on over 100 crystals, our DFT code's and VASP's mean charges of an element differed by 0.01 e in the median, and by about 0.3 e at most, in perchlorates, where our DFT code's match a calculation with all the electrons."}, "notes": ["A Bader charge is not an oxidation state: in a salt it's usually smaller, and in an alloy it also counts how the atoms share the space.", "Our own script averages the atoms' charges, and gives any maximum of the density on a bond between two like atoms of a non-metal or metalloid to those atoms.", "The values leave out spin–orbit coupling.", "The remaining notes are on the crystal's structure and ground state.", "The gap in r²SCAN is typically 20 to 30% too narrow, by our tests."], "caution": "The crystal's structure or ground state is in some doubt; see the notes after the results.", "structure": {"cell": {"a": 5.707, "c": 13.712}, "sites": [["La", "6c", 0, 0, 0.2501], ["Mg", "3a", 0, 0, 0], ["Sn", "3b", 0, 0, 0.5], ["O", "18f", 0.0026, 0.419, 0.2504]], "relaxed_in": "r²SCAN", "starting_structure": "a calculated one from the Alexandria database"}, "values": {"mean_charges_e": {"La": 2.14, "Mg": 1.76, "Sn": 2.53, "O": -1.43}, "mean_basin_volumes_Å3": {"La": 18.1, "Mg": 4.5, "Sn": 9.3, "O": 13.2}}, "ground_state": {"method": "r²SCAN", "program": "our DFT code", "energy_above_hull_meV_per_atom": 15, "magnetic_order": "none"}, "notes_on_the_results": {"notes": ["The remaining notes are on the crystal's structure and ground state.", "The crystal lies 15 meV per atom above another structure of this formula, one from the Materials Project in space group P2_1/c."]}, "run_times": {"this_property": ["Our DFT code, r²SCAN single point with Bader charges (10 atoms, 7×7×7 k-mesh): 14 s on 4 vCPUs (AMD EPYC)."]}}